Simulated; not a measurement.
{"formula": "LaAu", "space_group": "Pnma", "property": "the formation energy and the cohesive energy", "method": {"name": "the RPA on formation and cohesion, starting from the crystal as relaxed in r²SCAN", "program": "VASP 6.6.1", "as_run": ["VASP calculated the energy by the RPA, with exact exchange, on r²SCAN's orbitals, for the structure that r²SCAN relaxed, and moved no atom."], "by_quantity": ["formation energy: RPA"], "in_general": "Exact exchange plus correlation in the random-phase approximation (RPA), on r²SCAN's orbitals, for the relaxed crystal, its elements and most free atoms, without vibrations. It takes metals and magnets. In our tests it missed 41 measured formation enthalpies by 0.05 eV per atom on average, and r²SCAN by 0.07. Twelve light insulators' cohesive energies were 0.1 to 0.4 eV per atom below the measurements in Goldzak et al. (2022). VASP gives the exchange and correlation energies. In a second check, our DFT code repeats them for the crystal and most elements, but no free atom. Our own scripts combine and extrapolate runs with several cutoffs, k-meshes, boxes and frozen cores.", "caveats": ["The error is judged from the changes with the k-mesh and from tests against a second program. It leaves out the RPA's own error.", "The RPA's orbitals, r²SCAN's and not PBEsol's, were chosen here partly because they matched measured energies and volumes slightly better, in tests that may have included this crystal."]}, "notes": ["VASP calculated the energy by the RPA, with exact exchange, on r²SCAN's orbitals, for the structure that r²SCAN relaxed, and moved no atom.", "The error is judged from the changes with the k-mesh and from tests against a second program. It leaves out the RPA's own error. Between two forms of one formula the elements cancel, which usually leaves an error of 0.01 to 0.025 eV per atom. The calculations went as far as 48 k-points for LaAu, with reduced cutoffs on the finest mesh."], "structure": {"cell": {"a": 7.647, "b": 4.874, "c": 5.928}, "sites": [["La", "4c", 0.1873, 0.25, 0.1455], ["Au", "4c", 0.0406, 0.25, 0.6504]], "relaxed_in": "r²SCAN", "starting_structure": "a calculated one from the Materials Project"}, "values": {"formation_energy_by_the_RPA_in_eV_per_atom": -0.76, "cohesive_energy_by_the_RPA_in_eV_per_atom": null}, "notes_on_the_results": {"notes": ["Formation energy by the RPA: −0.76 ± 0.03 eV per atom, from double hcp La (space group P6_3/mmc) and fcc Au (space group Fm-3m), whose energies were found beforehand. Solid La and Au are as r²SCAN+rVV10 relaxed them.", "r²SCAN itself gives a formation energy of −0.895 eV per atom.", "There is no cohesive energy by the RPA, since this set-up has no energy for a free atom of La. r²SCAN itself gives a cohesive energy of 4.57 eV per atom."], "on_the_method": {"uncertainty_of_the_calculation": {"formation energy": "0.03 eV per atom"}}}, "run_times": {"this_calculation": ["Choice of k-meshes: 1 s on 4 vCPUs (Intel Xeon).", "VASP, r²SCAN ground state (8 atoms, 12×12×12 k-mesh): 26 min on 16 vCPUs (AMD EPYC).", "VASP, RPA@r²SCAN total energy with its ground state (8 atoms, 2×2×2 k-mesh, 400 eV cutoff, all bands, 267 eV response cutoff): 2.1 h on 32 vCPUs (Intel Xeon).", "VASP, RPA@r²SCAN total energy at reduced cutoffs with its ground state (8 atoms, 2×2×2 k-mesh, 320 eV cutoff, bands to 153 eV, 104 eV response cutoff): 6.6 min on 16 vCPUs (Intel Xeon).", "VASP, RPA@r²SCAN total energy at reduced cutoffs with its ground state, 2 runs (8 atoms, 320 eV cutoff, bands to 153 eV, 104 eV response cutoff): 16 min (24 k-points) and 38 min (48 k-points) on 32 vCPUs (Intel Xeon).", "Together these used 105 vCPU-hours."]}}